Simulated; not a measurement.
{"series": "Wet etching by water, with 3 further water molecules: Si–H, with OH or F on the centre", "what_changes": "the number of F groups on the centre", "about": "These values are gathered from the members' own records, and the series may have further members that aren't given here. A pair of members is compared in the methods that have both. The methods disagree on it if two put it in opposite orders, each by more than any stated margin, and it's otherwise too close to tell if one is within that margin. Signs are counted likewise. A percentage is null where the mean size is within the margin. Agreement between methods doesn't show that they're right.", "quantities": [{"quantity": "the free-energy barrier at 25 °C, in kJ/mol, as the largest rise from the separate reactants, their complex or an intermediate", "methods_and_checks": ["Each cluster is a free molecule, whose name gives the bond that breaks after a dash, or as atoms 1 and 2 of its SMILES, and one step's rate isn't a film's etch rate. The functionals' values are def2-TZVPD single points by PySCF 2.15.1, in SMD water unless another continuum is named, on B3LYP-D4's structures, which a learned potential proposed, and with B3LYP-D4's vibrations. Any CCSD(T) is Psi4 1.11's DLPNO, with MP2's correction to the basis limit and ωB97M-V's solvation. The separate reactants are the cluster alone, and the etchant with its waters, each at 1 mol/L but for water, which is pure. Every method's barrier is along the path whose top is the lowest found by ωB97M-V, though it may start from a minimum beside that path, and every method's highest free energy is on that same path, which needn't be the lowest by the other methods. These calculations missed their check against measurements. ωB97M-V's barriers are 13 kJ/mol (17%) off on average for molecules in water, and order 49 of 53 clearly different pairs rightly, but its differences are about as far off as the measured ones are large. Against films' etch rates it's 27 kJ/mol (30%) off for Si, Ge and their compounds, and 44 (54%) too low for metals' oxides. It orders only 24 of 35 clear pairs of films rightly, and wrongly makes nitride faster than silica in dilute HF, and Ge slower than Si in H₂O₂."], "members": [{"member": "Si(OH)₃–H", "note": "Associative.", "ωB97M-V": 105.9, "PBE0-D3(BJ)": 94.7, "r²SCAN-D4": 80.7, "LC-ωPBE-D3(BJ)": 105.9, "CCSD(T)": 114.4, "ωB97M-V in C-PCM": 109.5}, {"member": "Si(OH)₂F–H", "note": "Associative.", "ωB97M-V": 85.8, "PBE0-D3(BJ)": 75.7, "r²SCAN-D4": 61.2, "LC-ωPBE-D3(BJ)": 86.0, "CCSD(T)": 93.7, "ωB97M-V in C-PCM": 89.0}, {"member": "Si(OH)F₂–H", "note": "Associative.", "ωB97M-V": 77.3, "PBE0-D3(BJ)": 67.7, "r²SCAN-D4": 52.9, "LC-ωPBE-D3(BJ)": 75.6, "CCSD(T)": 87.1, "ωB97M-V in C-PCM": 84.6}, {"member": "SiF₃–H", "note": "Associative.", "ωB97M-V": 64.2, "PBE0-D3(BJ)": 54.6, "r²SCAN-D4": 40.9, "LC-ωPBE-D3(BJ)": 61.9, "CCSD(T)": 74.6, "ωB97M-V in C-PCM": 70.5}], "agreement": {"margin": 4.0, "all methods": {"on_each_member's_sign": {"agree": 4, "disagree": 0}, "on_each_pair's_order": {"agree": 6, "disagree": 0}}, "PBE0-D3(BJ) against ωB97M-V": {"on_each_member's_sign": {"agree": 4, "disagree": 0}, "on_each_pair's_order": {"agree": 6, "disagree": 0}, "mean_difference": -10.1, "mean_absolute_difference_as_percent_of_the_mean_size": 12.2, "mean_absolute_difference_in_changes_between_members_as_percent_of_their_mean_size": 4.0}, "r²SCAN-D4 against ωB97M-V": {"on_each_member's_sign": {"agree": 4, "disagree": 0}, "on_each_pair's_order": {"agree": 6, "disagree": 0}, "mean_difference": -24.4, "mean_absolute_difference_as_percent_of_the_mean_size": 29.3, "mean_absolute_difference_in_changes_between_members_as_percent_of_their_mean_size": 4.4}, "LC-ωPBE-D3(BJ) against ωB97M-V": {"on_each_member's_sign": {"agree": 4, "disagree": 0}, "on_each_pair's_order": {"agree": 6, "disagree": 0}, "mean_difference": -0.95, "mean_absolute_difference_as_percent_of_the_mean_size": 1.3, "mean_absolute_difference_in_changes_between_members_as_percent_of_their_mean_size": 6.9}, "CCSD(T) against ωB97M-V": {"on_each_member's_sign": {"agree": 4, "disagree": 0}, "on_each_pair's_order": {"agree": 6, "disagree": 0}, "mean_difference": 9.15, "mean_absolute_difference_as_percent_of_the_mean_size": 11.0, "mean_absolute_difference_in_changes_between_members_as_percent_of_their_mean_size": 6.6}, "ωB97M-V in C-PCM against ωB97M-V": {"on_each_member's_sign": {"agree": 4, "disagree": 0}, "on_each_pair's_order": {"agree": 6, "disagree": 0}, "mean_difference": 5.1, "mean_absolute_difference_as_percent_of_the_mean_size": 6.1, "mean_absolute_difference_in_changes_between_members_as_percent_of_their_mean_size": 11.2}}}, {"quantity": "the path's highest free energy above the separate reactants at 25 °C, in kJ/mol", "methods_and_checks": ["Each cluster is a free molecule, whose name gives the bond that breaks after a dash, or as atoms 1 and 2 of its SMILES, and one step's rate isn't a film's etch rate. The functionals' values are def2-TZVPD single points by PySCF 2.15.1, in SMD water unless another continuum is named, on B3LYP-D4's structures, which a learned potential proposed, and with B3LYP-D4's vibrations. Any CCSD(T) is Psi4 1.11's DLPNO, with MP2's correction to the basis limit and ωB97M-V's solvation. The separate reactants are the cluster alone, and the etchant with its waters, each at 1 mol/L but for water, which is pure. Every method's barrier is along the path whose top is the lowest found by ωB97M-V, though it may start from a minimum beside that path, and every method's highest free energy is on that same path, which needn't be the lowest by the other methods. These calculations missed their check against measurements. ωB97M-V's barriers are 13 kJ/mol (17%) off on average for molecules in water, and order 49 of 53 clearly different pairs rightly, but its differences are about as far off as the measured ones are large. Against films' etch rates it's 27 kJ/mol (30%) off for Si, Ge and their compounds, and 44 (54%) too low for metals' oxides. It orders only 24 of 35 clear pairs of films rightly, and wrongly makes nitride faster than silica in dilute HF, and Ge slower than Si in H₂O₂."], "members": [{"member": "Si(OH)₃–H", "ωB97M-V": 105.9, "PBE0-D3(BJ)": 94.7, "r²SCAN-D4": 80.7, "LC-ωPBE-D3(BJ)": 105.9, "CCSD(T)": 114.4, "ωB97M-V in C-PCM": 109.5}, {"member": "Si(OH)₂F–H", "ωB97M-V": 85.8, "PBE0-D3(BJ)": 75.7, "r²SCAN-D4": 61.2, "LC-ωPBE-D3(BJ)": 86.0, "CCSD(T)": 93.7, "ωB97M-V in C-PCM": 89.0}, {"member": "Si(OH)F₂–H", "ωB97M-V": 77.3, "PBE0-D3(BJ)": 67.7, "r²SCAN-D4": 52.9, "LC-ωPBE-D3(BJ)": 75.6, "CCSD(T)": 87.1, "ωB97M-V in C-PCM": 84.6}, {"member": "SiF₃–H", "ωB97M-V": 64.2, "PBE0-D3(BJ)": 54.6, "r²SCAN-D4": 40.9, "LC-ωPBE-D3(BJ)": 61.9, "CCSD(T)": 74.6, "ωB97M-V in C-PCM": 70.5}], "agreement": {"margin": 4.0, "all methods": {"on_each_member's_sign": {"agree": 4, "disagree": 0}, "on_each_pair's_order": {"agree": 6, "disagree": 0}}, "PBE0-D3(BJ) against ωB97M-V": {"on_each_member's_sign": {"agree": 4, "disagree": 0}, "on_each_pair's_order": {"agree": 6, "disagree": 0}, "mean_difference": -10.1, "mean_absolute_difference_as_percent_of_the_mean_size": 12.2, "mean_absolute_difference_in_changes_between_members_as_percent_of_their_mean_size": 4.0}, "r²SCAN-D4 against ωB97M-V": {"on_each_member's_sign": {"agree": 4, "disagree": 0}, "on_each_pair's_order": {"agree": 6, "disagree": 0}, "mean_difference": -24.4, "mean_absolute_difference_as_percent_of_the_mean_size": 29.3, "mean_absolute_difference_in_changes_between_members_as_percent_of_their_mean_size": 4.4}, "LC-ωPBE-D3(BJ) against ωB97M-V": {"on_each_member's_sign": {"agree": 4, "disagree": 0}, "on_each_pair's_order": {"agree": 6, "disagree": 0}, "mean_difference": -0.95, "mean_absolute_difference_as_percent_of_the_mean_size": 1.3, "mean_absolute_difference_in_changes_between_members_as_percent_of_their_mean_size": 6.9}, "CCSD(T) against ωB97M-V": {"on_each_member's_sign": {"agree": 4, "disagree": 0}, "on_each_pair's_order": {"agree": 6, "disagree": 0}, "mean_difference": 9.15, "mean_absolute_difference_as_percent_of_the_mean_size": 11.0, "mean_absolute_difference_in_changes_between_members_as_percent_of_their_mean_size": 6.6}, "ωB97M-V in C-PCM against ωB97M-V": {"on_each_member's_sign": {"agree": 4, "disagree": 0}, "on_each_pair's_order": {"agree": 6, "disagree": 0}, "mean_difference": 5.1, "mean_absolute_difference_as_percent_of_the_mean_size": 6.1, "mean_absolute_difference_in_changes_between_members_as_percent_of_their_mean_size": 11.2}}}, {"quantity": "the free energy of the whole reaction with the neutral reagent, between separate molecules with no explicit water at 25 °C, in kJ/mol", "methods_and_checks": ["Each cluster is a free molecule, whose name gives the bond that breaks after a dash, or as atoms 1 and 2 of its SMILES, and one step's rate isn't a film's etch rate. The functionals' values are def2-TZVPD single points by PySCF 2.15.1, in SMD water unless another continuum is named, on B3LYP-D4's structures, which a learned potential proposed, and with B3LYP-D4's vibrations. Any CCSD(T) is Psi4 1.11's DLPNO, with MP2's correction to the basis limit and ωB97M-V's solvation. The separate reactants are the cluster alone, and the etchant with its waters, each at 1 mol/L but for water, which is pure.", "Against eight measured equilibria, ωB97M-V's net reactions are 28 kJ/mol (109%) too favourable for the four in which HF replaces a borate's OH, and 6 (47%) off on average for the rest."], "members": [{"member": "Si(OH)₃–H", "ωB97M-V": -88.4, "PBE0-D3(BJ)": -81.8, "r²SCAN-D4": -95.5, "LC-ωPBE-D3(BJ)": -84.6, "CCSD(T)": -87.6, "ωB97M-V in C-PCM": -95.7}, {"member": "Si(OH)₂F–H", "ωB97M-V": -86.7, "PBE0-D3(BJ)": -80.4, "r²SCAN-D4": -94.3, "LC-ωPBE-D3(BJ)": -82.7, "CCSD(T)": -86.5, "ωB97M-V in C-PCM": -94.3}, {"member": "Si(OH)F₂–H", "ωB97M-V": -86.0, "PBE0-D3(BJ)": -79.9, "r²SCAN-D4": -93.8, "LC-ωPBE-D3(BJ)": -82.1, "CCSD(T)": -86.1, "ωB97M-V in C-PCM": -93.7}, {"member": "SiF₃–H", "ωB97M-V": -84.9, "PBE0-D3(BJ)": -79.1, "r²SCAN-D4": -93.1, "LC-ωPBE-D3(BJ)": -80.9, "CCSD(T)": -85.4, "ωB97M-V in C-PCM": -92.8}], "agreement": {"margin": 4.0, "all methods": {"on_each_member's_sign": {"agree": 4, "disagree": 0}, "on_each_pair's_order": {"agree": 0, "disagree": 0, "too_close_to_tell": 6}}, "PBE0-D3(BJ) against ωB97M-V": {"on_each_member's_sign": {"agree": 4, "disagree": 0}, "on_each_pair's_order": {"agree": 0, "disagree": 0, "too_close_to_tell": 6}, "mean_difference": 6.2, "mean_absolute_difference_as_percent_of_the_mean_size": 7.2, "mean_absolute_difference_in_changes_between_members_as_percent_of_their_mean_size": null}, "r²SCAN-D4 against ωB97M-V": {"on_each_member's_sign": {"agree": 4, "disagree": 0}, "on_each_pair's_order": {"agree": 0, "disagree": 0, "too_close_to_tell": 6}, "mean_difference": -7.67, "mean_absolute_difference_as_percent_of_the_mean_size": 8.9, "mean_absolute_difference_in_changes_between_members_as_percent_of_their_mean_size": null}, "LC-ωPBE-D3(BJ) against ωB97M-V": {"on_each_member's_sign": {"agree": 4, "disagree": 0}, "on_each_pair's_order": {"agree": 0, "disagree": 0, "too_close_to_tell": 6}, "mean_difference": 3.93, "mean_absolute_difference_as_percent_of_the_mean_size": 4.5, "mean_absolute_difference_in_changes_between_members_as_percent_of_their_mean_size": null}, "CCSD(T) against ωB97M-V": {"on_each_member's_sign": {"agree": 4, "disagree": 0}, "on_each_pair's_order": {"agree": 0, "disagree": 0, "too_close_to_tell": 6}, "mean_difference": 0.1, "mean_absolute_difference_as_percent_of_the_mean_size": 0.5, "mean_absolute_difference_in_changes_between_members_as_percent_of_their_mean_size": null}, "ωB97M-V in C-PCM against ωB97M-V": {"on_each_member's_sign": {"agree": 4, "disagree": 0}, "on_each_pair's_order": {"agree": 0, "disagree": 0, "too_close_to_tell": 6}, "mean_difference": -7.62, "mean_absolute_difference_as_percent_of_the_mean_size": 8.8, "mean_absolute_difference_in_changes_between_members_as_percent_of_their_mean_size": null}}}]}